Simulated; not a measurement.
{"formula": "KGa(SeO4)2", "space_group": "C2/m", "property": "orbital make-up of the electronic states", "method": {"name": "r²SCAN, with Löwdin's projections of the states", "program": "our DFT code", "known_error": "In our tests on 61 crystals, our DFT code and VASP agreed within 0.05 eV on a centre and 1 point on a share nine times in ten, but another choice of orbitals often changes a share by 10 to 60% of itself, and typically moves a centre by 0.1 eV, or by 0.3 for an early metal's d and 0.7 for a metal's p."}, "notes": ["Our DFT code projects the states on free atoms' orbitals, made orthogonal by Löwdin's method, and our own script averages over energy, so counts and shares are approximate.", "A shell's centre is the mean energy of the middle 80% of its filled states, over all its element's atoms, and its marks are the means around their 10% and 90% points. Its count includes its share of the bonds, so a formally empty shell has one too.", "What a shell has below the lowest energy that is counted, as in the 2s bands of N, O and F, is left out, so its count can be short.", "Energies are from the valence-band top, and states are counted down to −12 eV, or −17 for K 3p and Ga 4s. A shell may have gaps between its marks, so its centre is a mean and needn't be a level. Weight in a distant band can pull a mark far out, and the centre too.", "The shares of the highest filled and the lowest empty state are means over any states that are degenerate with them. Those within 0.3 eV can differ, since a flatter band nearby can outweigh that state.", "These states are calculated without spin–orbit coupling, which would split Se 4p.", "The remaining notes are on the crystal's structure and ground state.", "The gap in r²SCAN is typically 20 to 30% too narrow, by our tests."], "caution": "Some of these results are doubtful; see the notes after them.", "structure": {"cell": {"a": 8.226, "b": 5.373, "c": 7.944, "beta": 95.74}, "sites": [["K", "2a", 0, 0, 0], ["Ga", "2c", 0, 0, 0.5], ["Se", "4i", 0.3753, 0, 0.698], ["O", "4i", 0.2363, 0, 0.5335], ["O", "4i", 0.3111, 0, 0.8831], ["O", "8j", 0.0066, 0.2515, 0.3181]], "relaxed_in": "r²SCAN", "starting_structure": "a calculated one, made by putting other elements into a structure from the Materials Project or the Crystallography Open Database and relaxing it with the learned potential PET-OMat"}, "values": {"filled_shells": {"K 3p": {"electrons_per_atom": 6.0, "centre_eV": -10.46, "lower_mark_eV": -10.5, "upper_mark_eV": -10.3}, "Ga 4s": {"electrons_per_atom": 0.5, "centre_eV": -7.24, "lower_mark_eV": -10.5, "upper_mark_eV": -3.0}, "Ga 4p": {"electrons_per_atom": 0.8, "centre_eV": -5.31, "lower_mark_eV": -9.7, "upper_mark_eV": -2.2}, "Se 4p": {"electrons_per_atom": 1.4, "centre_eV": -5.36, "lower_mark_eV": -6.9, "upper_mark_eV": -3.0}, "O 2p": {"electrons_per_atom": 4.9, "centre_eV": -2.24, "lower_mark_eV": -6.3, "upper_mark_eV": -0.5}}, "shares_within_0.3_eV_of_the_valence_band_top_percent": {"O 2p": 99, "the rest": 1}, "shares_within_0.3_eV_of_the_conduction_band_bottom_percent": {"O 2p": 32, "Ga 4s": 16, "Se 4p": 1, "Ga 4p": 1, "the rest": 51}, "shares_of_the_highest_filled_state_percent": {"O 2p": 99, "the rest": 1}, "shares_of_the_lowest_empty_state_percent": {"O 2p": 29, "Ga 4s": 16, "Se 4p": 1, "the rest": 54}}, "ground_state": {"method": "r²SCAN", "program": "our DFT code", "energy_above_hull_meV_per_atom": 0, "magnetic_order": "none"}, "notes_on_the_results": {"notes": ["The highest energy at which K 3p holds most of the states is −10.20 eV, with no empty range between that and the next filled states.", "The rest of the states lies in shells that aren't named, such as most elements' outer s, or in no orbital, as between the atoms. At the conduction-band bottom it is so large that the named shells are a poor description. Most metals' empty p shells aren't projected on, so their neighbours' counts and shares take in part of that weight."]}, "run_times": {"this_property": ["Our DFT code, r²SCAN single point with density of states (12 atoms, 144 k-points, 1,183-point k-mesh for the density of states): 18 s on 16 vCPUs (AMD EPYC)."]}}